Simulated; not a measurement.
{"formula": "Y2NiCu4Ga3", "space_group": "P-4m2", "property": "plasma frequency and Fermi velocity", "method": {"name": "r²SCAN", "program": "The DFT code and BoltzTraP2 26.3.1", "known_error": "In our tests on 28 metals, its plasma frequencies missed the measured ones by 13% in the median and were mostly too high, most of all in the magnets Fe and FeSn, at 1.7 and 2.6 times the measured."}, "notes": ["BoltzTraP2 interpolated the bands from 2023 irreducible k-points. The sums over the Fermi surface are at 300 K, without spin–orbit coupling. The plasma frequency is Drude's, unscreened. All electrons are taken to have one mean free path λ, which isn't calculated. Correlations that make electrons heavier are left out."], "structure": {"cell": {"a": 4.03, "c": 10.065}, "sites": [["Y", "2g", 0, 0.5, 0.2442], ["Ni", "1a", 0, 0, 0], ["Cu", "1c", 0.5, 0.5, 0.5], ["Cu", "1d", 0, 0, 0.5], ["Cu", "2g", 0, 0.5, 0.8691], ["Ga", "1b", 0.5, 0.5, 0], ["Ga", "2g", 0, 0.5, 0.6327]], "relaxed_in": "r²SCAN", "starting_structure": "a calculated one from the Alexandria database"}, "values": {"plasma_frequency_eV": 5.13, "rms_fermi_velocity_1e5_m_per_s": 5.13, "resistivity_times_mean_free_path_1e-16_ohm_m2": 10.4, "lowest_plasma_frequency_eV": 3.86, "highest_plasma_frequency_eV": 5.66, "resistivity_times_mean_free_path_along_best_axis_1e-16_ohm_m2": 8.41, "resistivity_times_mean_free_path_along_worst_axis_1e-16_ohm_m2": 20.0}, "ground_state": {"method": "r²SCAN", "program": "dft", "energy_above_hull_meV_per_atom": 92, "magnetic_order": "none"}, "notes_on_the_results": {"notes": ["The plasma frequency is 5.66 eV in the ab plane and 3.86 along c, with a root mean square of 5.13. On their own k-mesh, these sums have 0.63 states per eV and atom at the Fermi level.", "The resistivity times λ is 8.41 × 10⁻¹⁶ Ω m² in the ab plane and 20.0 along c, with a harmonic mean of 10.4."]}, "run_times": {"this_property": ["r²SCAN single point with band energies (10 atoms, 256 k-points, bands at 56 k-points): 28 s on 4 vCPUs (Intel Xeon).", "r²SCAN single point with band energies, 9 runs (10 atoms, 256 k-points): from 8 s (bands at 135 k-points) to 67 s (bands at 320 k-points) on 16 vCPUs, summing to 4.5 min.", "BoltzTraP2, band interpolation and Boltzmann transport, 5 runs (10 atoms, 9 bands): from 5 s (56 irreducible k-points) to 31 s (2,023 irreducible k-points) on 4 vCPUs (Intel Xeon), summing to 59 s.", "Together these used 77 vCPU-minutes."]}}